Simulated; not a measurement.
{"formula": "RbBrF6", "space_group": "R-3m", "property": "electronic permittivity and Born charges", "method": {"name": "HSE06 perturbation theory, with the ions held, on the structure from r²SCAN", "program": "dft", "known_error": "In our tests of HSE06 on 19 crystals without moments, the electronic permittivity was typically 2% from the measured one, and at worst 35% too low."}, "notes": ["The indices and the reflectance, at normal incidence, hold well below the gap and above the vibrations, and the polarisability is by Clausius and Mossotti's relation. A single permittivity is a mean over directions, and the single index and the reflectance follow from the mean electronic permittivity. The principal indices are listed lowest first, and the birefringence is their spread.", "Tensors have x along a and y in the plane of a and b, and a Born tensor is that of the atom at its site's listed position, with a row for each direction of the field.", "The remaining notes are on the crystal's structure and ground state.", "The gap of a halide in r²SCAN is typically 25 to 35% too narrow, by our tests."], "caution": "Some of these results are doubtful; see the notes after them.", "values": {"electronic_permittivity": 2.32, "refractive_index": 1.52, "principal_refractive_indices": [1.513, 1.513, 1.544], "birefringence": 0.031, "reflectance_below_the_gap": 0.043, "electronic_polarisability_Å3_per_formula_unit": 9.61, "electronic_permittivity_tensor": [[2.29, 0, 0], [0, 2.29, 0], [0, 0, 2.38]], "born_charges_e": [{"site": "Rb", "mean": 1.36, "tensor": [[1.34, 0, 0], [0, 1.34, 0], [0, 0, 1.41]]}, {"site": "Br", "mean": 4.62, "tensor": [[4.43, 0, 0], [0, 4.43, 0], [0, 0, 5.0]]}, {"site": "F", "mean": -1.0, "tensor": [[-1.29, 0.56, -0.8], [0.56, -0.64, 0.46], [-0.81, 0.47, -1.07]]}]}, "structure": {"cell": {"a": 7.761, "c": 7.575}, "sites": [["Rb", "3a", 0, 0, 0], ["Br", "3b", 0, 0, 0.5], ["F", "18h", 0.1127, 0.8873, 0.6469]], "relaxed_in": "r²SCAN", "starting_structure": "a calculated one from the Materials Cloud three-dimensional crystals database, as copied in the data set Massive Atomic Diversity"}, "ground_state": {"method": "r²SCAN", "program": "dft", "energy_above_hull_meV_per_atom": 0, "magnetic_order": "none"}, "notes_on_the_results": {"notes": ["The structure's stability wasn't tested in HSE06. In r²SCAN a vibration at Γ is imaginary, at 39i cm⁻¹."]}, "run_times": {"this_property": ["HSE06 single point (8 atoms, 3×3×3 k-mesh): 7 s on 16 vCPUs (AMD EPYC).", "HSE06 DFPT permittivity and Born charges with their ground state (8 atoms, 3×3×3 k-mesh, further k-points of its own for the field's response): 21 s on 16 vCPUs (AMD EPYC).", "Together these used 7.5 vCPU-minutes."]}}